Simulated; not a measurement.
{"formula": "MgAlBO4", "space_group": "Pnma", "property": "phonon spectrum", "method": {"name": "harmonic phonons by finite displacements in r²SCAN", "program": "The DFT code for the forces and phonopy 4.13 for the interpolation, with our own scripts for the force constants and sums", "known_error": "In our tests of r²SCAN on insulators without moments, the highest optical frequency at Γ, without any longitudinal shift, was typically 1.3% from the measured one (91 crystals) and the entropy at 298 K 1.2% (62), with nine in ten within about 6 and 4%, but one soft polar mode was 30% too low."}, "notes": ["The force constants are from frozen waves at 9 distinct wavevectors, on a superlattice that is at least 14 Å across.", "The LO–TO splitting is from Born charges and ε∞ found by perturbation theory with r²SCAN.", "The optical frequencies at Γ are without the shift of the longitudinal modes.", "The sums over the modes are given whether or not the crystal survives to each temperature, and leave out anharmonicity and thermal expansion.", "An instability between the calculated wavevectors could be missed, as could a weak one to a uniform strain.", "The Debye temperature is that of a Debye spectrum with the same mean frequency, and can lie far from the usual one, which rests on the sound waves.", "The dispersion's lines are in the reciprocal axes of the conventional cell, and run from Γ up to the wave that doubles the primitive cell. A point with * is interpolated, which is least sure for the lowest branches, and can make a real mode imaginary. At ζ = 0 the longitudinal modes have their shift for that direction.", "Wavevectors q are in the reciprocal axes of the conventional cell.", "The remaining notes are on the crystal's structure and ground state.", "The gap in r²SCAN is typically 20 to 30% too narrow, by our tests."], "values": {"has_imaginary_modes": false, "highest_frequency_cm-1": 1223, "optical_frequencies_at_gamma_cm-1": [136, 153, 224, 226, 233, 244, 256, 274, 274, 283, 293, 297, 304, 318, 327, 329, 334, 359, 374, 381, 382, 384, 385, 400, 405, 411, 415, 416, 420, 423, 456, 456, 466, 466, 470, 476, 481, 482, 482, 487, 494, 501, 503, 526, 544, 547, 551, 555, 568, 571, 584, 584, 605, 610, 610, 698, 700, 708, 708, 711, 713, 749, 778, 783, 783, 795, 803, 804, 816, 863, 874, 901, 922, 945, 980, 999, 1003, 1045, 1055, 1083, 1089], "highest_longitudinal_frequency_at_gamma_cm-1": 1223, "frequencies_at_zone_boundary_cm-1": {"q = (1/2, 0, 0)": [87, 87, 94, 94, 143, 143, 251, 251, 254, 254, 273, 273, 285, 285, 296, 296, 316, 316, 343, 343, 361, 361, 393, 393, 398, 398, 401, 401, 414, 414, 424, 424, 449, 449, 453, 453, 470, 470, 474, 474, 489, 489, 502, 502, 514, 514, 535, 535, 551, 551, 558, 558, 579, 579, 604, 604, 614, 614, 707, 707, 707, 707, 713, 713, 768, 768, 781, 781, 799, 799, 820, 820, 869, 869, 932, 932, 991, 991, 1005, 1005, 1049, 1049, 1093, 1093], "q = (0, 1/2, 0)": [163, 163, 179, 179, 190, 190, 220, 220, 264, 264, 277, 277, 282, 282, 294, 294, 340, 340, 343, 343, 354, 354, 376, 376, 382, 382, 398, 398, 417, 417, 417, 417, 437, 437, 441, 441, 471, 471, 485, 485, 493, 493, 502, 502, 520, 520, 522, 522, 542, 542, 564, 564, 581, 581, 584, 584, 636, 636, 672, 672, 730, 730, 751, 751, 777, 777, 789, 789, 789, 789, 805, 805, 862, 862, 862, 862, 1021, 1021, 1040, 1040, 1071, 1071, 1085, 1085], "q = (1/2, 1/2, 0)": [169, 169, 169, 169, 198, 198, 198, 198, 278, 278, 278, 278, 304, 304, 304, 304, 323, 323, 323, 323, 360, 360, 360, 360, 399, 399, 399, 399, 414, 414, 414, 414, 442, 442, 442, 442, 476, 476, 476, 476, 498, 498, 498, 498, 523, 523, 523, 523, 554, 554, 554, 554, 583, 583, 583, 583, 650, 650, 650, 650, 743, 743, 743, 743, 788, 788, 788, 788, 792, 792, 792, 792, 862, 862, 862, 862, 1031, 1031, 1031, 1031, 1077, 1077, 1077, 1077], "q = (1/2, 0, 1/2)": [199, 199, 203, 203, 241, 241, 247, 247, 248, 248, 261, 261, 270, 270, 308, 308, 327, 327, 328, 328, 336, 336, 340, 340, 343, 343, 375, 375, 408, 408, 411, 411, 432, 432, 471, 471, 473, 473, 477, 477, 479, 479, 487, 487, 512, 512, 555, 555, 555, 555, 599, 599, 607, 607, 608, 608, 638, 638, 656, 656, 688, 688, 700, 700, 724, 724, 785, 785, 797, 797, 805, 805, 876, 876, 929, 929, 931, 931, 985, 985, 1133, 1133, 1199, 1199], "q = (0, 0, 1/2)": [201, 201, 203, 203, 235, 235, 236, 236, 258, 258, 265, 265, 276, 276, 297, 297, 316, 316, 322, 322, 340, 340, 343, 343, 366, 366, 375, 375, 402, 402, 409, 409, 431, 431, 473, 473, 473, 473, 477, 477, 480, 480, 487, 487, 511, 511, 555, 555, 557, 557, 599, 599, 605, 605, 609, 609, 638, 638, 656, 656, 689, 689, 699, 699, 724, 724, 772, 772, 803, 803, 811, 811, 874, 874, 929, 929, 931, 931, 985, 985, 1132, 1132, 1201, 1201], "q = (0, 1/2, 1/2)": [219, 219, 242, 242, 247, 247, 249, 249, 262, 262, 273, 273, 281, 281, 306, 306, 324, 324, 325, 325, 334, 334, 353, 353, 371, 371, 373, 373, 389, 389, 403, 403, 407, 407, 426, 426, 473, 473, 475, 475, 524, 524, 525, 525, 533, 533, 546, 546, 549, 549, 562, 562, 614, 614, 623, 623, 626, 626, 636, 636, 705, 705, 707, 707, 720, 720, 743, 743, 788, 788, 814, 814, 876, 876, 894, 894, 989, 989, 996, 996, 1154, 1154, 1156, 1156], "q = (1/2, 1/2, 1/2)": [225, 225, 225, 225, 253, 253, 253, 253, 268, 268, 268, 268, 286, 286, 286, 286, 327, 327, 327, 327, 353, 353, 353, 353, 370, 370, 370, 370, 393, 393, 393, 393, 415, 415, 415, 415, 474, 474, 474, 474, 527, 527, 527, 527, 539, 539, 539, 539, 555, 555, 555, 555, 618, 618, 618, 618, 632, 632, 632, 632, 705, 705, 705, 705, 729, 729, 729, 729, 807, 807, 807, 807, 884, 884, 884, 884, 992, 992, 992, 992, 1154, 1154, 1154, 1154]}, "dispersion_cm-1": {"(ζ, 0, 0)": {"ζ = 0": [0, 0, 0, 136, 156, 224, 226, 233, 244, 256, 274, 274, 283, 293, 297, 306, 318, 327, 329, 334, 359, 374, 382, 384, 385, 400, 405, 411, 415, 416, 420, 420, 447, 456, 456, 466, 466, 470, 477, 481, 482, 487, 494, 501, 503, 526, 528, 544, 547, 551, 555, 568, 571, 584, 605, 610, 610, 613, 700, 708, 708, 711, 713, 720, 749, 778, 783, 783, 795, 804, 815, 824, 863, 874, 922, 945, 980, 999, 1003, 1007, 1045, 1055, 1083, 1101], "ζ = 1/4*": [45, 48, 74, 121, 135, 199, 234, 248, 250, 256, 272, 275, 279, 286, 296, 312, 316, 319, 328, 347, 355, 370, 387, 387, 391, 398, 404, 412, 412, 414, 421, 422, 448, 453, 454, 458, 468, 470, 474, 478, 486, 489, 502, 502, 503, 524, 529, 542, 550, 551, 552, 565, 574, 583, 603, 607, 612, 615, 701, 707, 708, 712, 713, 715, 756, 777, 781, 782, 796, 802, 817, 823, 865, 873, 925, 941, 984, 997, 1004, 1006, 1046, 1053, 1086, 1099], "ζ = 1/2": [87, 87, 94, 94, 143, 143, 251, 251, 254, 254, 273, 273, 285, 285, 296, 296, 316, 316, 343, 343, 361, 361, 393, 393, 398, 398, 401, 401, 414, 414, 424, 424, 449, 449, 453, 453, 470, 470, 474, 474, 489, 489, 502, 502, 514, 514, 535, 535, 551, 551, 558, 558, 579, 579, 604, 604, 614, 614, 707, 707, 707, 707, 713, 713, 768, 768, 781, 781, 799, 799, 820, 820, 869, 869, 932, 932, 991, 991, 1005, 1005, 1049, 1049, 1093, 1093]}, "(0, ζ, 0)": {"ζ = 0": [0, 0, 0, 136, 153, 224, 226, 233, 244, 269, 274, 274, 293, 296, 297, 304, 318, 329, 334, 343, 359, 374, 381, 382, 384, 385, 400, 405, 411, 415, 416, 420, 423, 456, 459, 466, 466, 470, 476, 481, 482, 482, 487, 494, 503, 526, 538, 544, 547, 555, 568, 571, 573, 584, 605, 610, 610, 610, 698, 700, 708, 711, 713, 740, 749, 778, 783, 783, 795, 803, 804, 815, 863, 874, 901, 945, 980, 999, 1003, 1045, 1055, 1083, 1089, 1099], "ζ = 1/4*": [82, 93, 147, 173, 186, 189, 229, 236, 244, 252, 277, 279, 287, 290, 297, 313, 324, 334, 336, 340, 356, 357, 377, 387, 391, 392, 401, 403, 408, 416, 418, 420, 424, 443, 444, 457, 462, 471, 476, 486, 487, 492, 496, 498, 519, 522, 527, 532, 542, 561, 570, 570, 575, 580, 590, 590, 613, 641, 664, 692, 719, 730, 737, 740, 758, 781, 782, 784, 793, 797, 799, 821, 862, 867, 879, 899, 1004, 1017, 1018, 1046, 1057, 1082, 1087, 1093], "ζ = 1/2": [163, 163, 179, 179, 190, 190, 220, 220, 264, 264, 277, 277, 282, 282, 294, 294, 340, 340, 343, 343, 354, 354, 376, 376, 382, 382, 398, 398, 417, 417, 417, 417, 437, 437, 441, 441, 471, 471, 485, 485, 493, 493, 502, 502, 520, 520, 522, 522, 542, 542, 564, 564, 581, 581, 584, 584, 636, 636, 672, 672, 730, 730, 751, 751, 777, 777, 789, 789, 789, 789, 805, 805, 862, 862, 862, 862, 1021, 1021, 1040, 1040, 1071, 1071, 1085, 1085]}, "(0, 0, ζ)": {"ζ = 0": [0, 0, 0, 136, 153, 226, 226, 233, 244, 256, 274, 274, 283, 293, 298, 304, 318, 327, 329, 337, 359, 374, 381, 382, 384, 385, 400, 405, 411, 416, 420, 423, 437, 456, 456, 466, 466, 470, 476, 482, 482, 486, 494, 501, 503, 526, 544, 545, 551, 555, 568, 571, 581, 584, 584, 610, 610, 624, 698, 708, 708, 711, 713, 745, 749, 783, 783, 795, 802, 803, 804, 816, 863, 874, 901, 922, 945, 980, 999, 1015, 1045, 1055, 1089, 1223], "ζ = 1/4*": [106, 116, 172, 182, 211, 215, 236, 239, 246, 266, 272, 280, 280, 290, 303, 307, 316, 326, 329, 334, 335, 348, 354, 368, 374, 375, 383, 391, 398, 400, 414, 415, 425, 428, 456, 458, 469, 469, 479, 484, 487, 487, 493, 500, 502, 524, 546, 551, 558, 569, 581, 585, 586, 599, 600, 620, 635, 639, 676, 677, 701, 703, 718, 721, 727, 739, 762, 775, 794, 802, 805, 825, 873, 876, 911, 919, 960, 962, 968, 1000, 1095, 1104, 1150, 1219], "ζ = 1/2": [201, 201, 203, 203, 235, 235, 236, 236, 258, 258, 265, 265, 276, 276, 297, 297, 316, 316, 322, 322, 340, 340, 343, 343, 366, 366, 375, 375, 402, 402, 409, 409, 431, 431, 473, 473, 473, 473, 477, 477, 480, 480, 487, 487, 511, 511, 555, 555, 557, 557, 599, 599, 605, 605, 609, 609, 638, 638, 656, 656, 689, 689, 699, 699, 724, 724, 772, 772, 803, 803, 811, 811, 874, 874, 929, 929, 931, 931, 985, 985, 1132, 1132, 1201, 1201]}}, "density_of_states": {"bin_width_cm-1": 100, "percent_of_modes": [0, 4, 13, 17, 16, 14, 8, 11, 6, 4, 3, 3, 0]}, "mean_frequency_cm-1": 546, "mean_frequency_by_element_cm-1": {"Mg": 338, "Al": 437, "B": 826, "O": 555}, "debye_temperature_of_the_mean_frequency_K": 1047, "widest_gap_cm-1": 35, "branch_groups": [{"branches": 72, "range_cm-1": [0, 825], "kinetic_energy_percent": {"O": 61, "Mg": 17, "Al": 16}}, {"branches": 12, "range_cm-1": [860, 1223], "kinetic_energy_percent": {"B": 61, "O": 35}}], "zero_point_energy_meV_per_atom": 101.5, "vibrational_free_energy_meV_per_atom": {"50 K": 101, "100 K": 101, "200 K": 98, "298 K": 90, "600 K": 37, "1000 K": -84}, "vibrational_entropy_J_per_K_mol_atoms": {"50 K": 0.1, "100 K": 1.1, "200 K": 5.3, "298 K": 10.2, "600 K": 23.1, "1000 K": 34.6}, "isochoric_heat_capacity_J_per_K_mol_atoms": {"50 K": 0.4, "100 K": 3.0, "200 K": 9.9, "298 K": 14.8, "600 K": 21.3, "1000 K": 23.5}, "isochoric_specific_heat_at_298_K_J_per_g_K": 0.822, "mean_on_site_force_constant_N_per_m": {"Mg": 183, "Al": 367, "B": 487, "O": 332}, "rms_displacement_along_one_axis_at_298_K_Å": {"Mg": 0.065, "Al": 0.058, "B": 0.06, "O": 0.061}, "rms_displacement_along_one_axis_at_0_K_Å": {"Mg": 0.048, "Al": 0.042, "B": 0.049, "O": 0.048}, "rms_displacement_by_axis_at_298_K_Å": {"Mg": {"a": 0.062, "b": 0.065, "c": 0.067}, "Al": {"a": 0.061, "b": 0.055, "c": 0.058}, "B": {"a": 0.066, "b": 0.06, "c": 0.053}, "O": {"a": 0.064, "b": 0.06, "c": 0.058}}}, "structure": {"cell": {"a": 9.867, "b": 5.673, "c": 4.325}, "sites": [["Mg", "4c", 0.2243, 0.25, 0.4858], ["Al", "4a", 0, 0, 0], ["B", "4c", 0.4128, 0.25, 0.9086], ["O", "4c", 0.056, 0.25, 0.756], ["O", "4c", 0.4193, 0.25, 0.2404], ["O", "8d", 0.1489, 0.5387, 0.2649]], "relaxed_in": "r²SCAN", "starting_structure": "a measured one from the Crystallography Open Database"}, "ground_state": {"method": "r²SCAN", "program": "dft", "energy_above_hull_meV_per_atom": 0, "magnetic_order": "none"}, "notes_on_the_results": {"notes": ["The zone's boundary is listed only where a wave doubles the cell. The softest mode there has 51% of its kinetic energy on O, 24% on Al and 16% on Mg, and moves the atoms mostly along b."]}, "run_times": {"this_property": ["r²SCAN single point (28 atoms, 48 k-points): 14 s on 4 vCPUs (AMD EPYC).", "r²SCAN single point, 154 runs: from 5 s (28 atoms, 48 k-points) to 78 s (112 atoms, 12 k-points) on 16 vCPUs, summing to 57 min.", "r²SCAN DFPT permittivity and Born charges with their ground state (28 atoms, 40 k-points, further k-points of its own for the field's response): 15 s on 16 vCPUs (AMD EPYC).", "phonopy, phonon spectrum and thermal properties from given force constants (28 atoms): 13 s on 4 vCPUs (Intel Xeon).", "phonopy, phonon density of states from given force constants (28 atoms): 4 s on 4 vCPUs (Intel Xeon).", "phonopy, phonon dispersion from given force constants (28 atoms): 2 s on 4 vCPUs (Intel Xeon).", "Together these used 15 vCPU-hours."]}}